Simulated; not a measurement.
{"formula": "W6B4C", "space_group": "Pbam", "property": "relaxed structure and formation energy", "method": {"name": "r²SCAN", "program": "our DFT code", "known_error": "On alloys and other crystals with few anions or none in our tests, it missed measured formation enthalpies by 0.05 eV per atom and volumes by 1.5% on average. Its competing phases and elements may have used any of our builds. Put on one zero, their energies agreed within 0.13 meV per atom in nine of ten, but about one magnetic run in fifty ended in another state."}, "notes": ["A learned potential took the relaxation's first steps, and DFT finished it. No distortion of lower symmetry was looked for, except any that an order of spins or orbitals brings, so the crystal may be unstable against one.", "The values with spin–orbit coupling rest on a further run, with no atom moved. All the others leave it out. In our tests on six compounds, our DFT code and VASP differed by 0.01 eV per atom on average in the coupling's effect on the formation energy.", "The hull is built from a list of measured and predicted phases of these elements, in the same method. Most of those were relaxed by a learned potential and then loosely by DFT, which in a few left the potential's cell as it was.", "In our tests the cohesive energies of 22 transition metals missed by 0.4 eV per atom on average, and a compound carries its elements' errors in proportion.", "The states at the Fermi level are averaged over about 0.1 eV.", "A label such as W1 counts that element's sites, in the structure's order.", "The formation energy is relative to bcc W, α-rhombohedral B and graphite.", "Our list of phases has no other structure of this formula, so none was compared."], "values": {"formation_energy_eV_per_atom": -0.248, "energy_above_hull_meV_per_atom": 63, "cohesive_energy_eV_per_atom": 7.54, "band_gap_eV": 0.0, "states_at_fermi_level_per_eV_per_atom": 0.29, "unenhanced_sommerfeld_coefficient_mJ_per_K2_per_mol_of_atoms": 0.67, "density_g_per_cm3": 15.98, "volume_Å3_per_atom": 10.95, "magnetic_order": "none", "formation_energy_with_spin_orbit_eV_per_atom": -0.223, "band_gap_with_spin_orbit_eV": 0.0, "states_at_fermi_level_with_spin_orbit_per_eV_per_atom": 0.28, "dimensions_of_bonding": 3, "is_polar": false, "nearest_neighbours_Å": {"B–B": 1.87, "W–C": 2.08, "W–B": 2.31}, "neighbours": {"W1": "6 B (2 at 2.34, 2 at 2.35 and 2 at 2.37 Å) and 11 W at 2.81 to 3.40 Å", "W2": "1 C at 2.08 Å, 6 B (2 at 2.31, 2 at 2.32 and 2 at 2.38 Å) and 10 W at 2.72 to 3.40 Å", "W3": "2 C at 2.12 Å (93° apart), 2 B at 2.37 and 2.45 Å and 11 W at 2.81 to 3.08 Å [1 more B at 2.85 Å]", "B1": "1 B at 1.87 Å and 7 W at 2.31 to 2.38 Å", "B2": "1 B at 1.87 Å and 7 W at 2.32 to 2.45 Å", "C": "6 W (2 at 2.08 and 4 at 2.12 Å)"}, "lowest_mixture_of_other_formulas": [{"formula": "WB", "space_group": "I4_1/amd", "share_of_atoms": 0.545, "formation_energy_eV_per_atom": -0.379, "structure_is_from": "the Materials Project"}, {"formula": "W2B", "space_group": "I4/mcm", "share_of_atoms": 0.273, "formation_energy_eV_per_atom": -0.266, "structure_is_from": "the Materials Project"}, {"formula": "WC", "space_group": "P-6m2", "share_of_atoms": 0.182, "formation_energy_eV_per_atom": -0.177, "structure_is_from": "the Materials Project"}], "energy_above_that_mixture_meV_per_atom": 63}, "structure": {"cell": {"a": 6.374, "b": 12.279, "c": 3.076}, "sites": [["W", "4g", 0.1387, 0.276, 0], ["W", "4g", 0.1887, 0.5515, 0], ["W", "4h", 0.0584, 0.8857, 0.5], ["B", "4h", 0.0741, 0.416, 0.5], ["B", "4h", 0.1362, 0.6899, 0.5], ["C", "2a", 0, 0, 0]], "relaxed_in": "r²SCAN", "before_relaxation": {"source": "a calculated one from the Open Quantum Materials Database", "space_group": "Pbam", "cell": {"a": 6.417, "b": 12.371, "c": 3.091}, "sites": [["W", "4g", 0.1392, 0.2752, 0], ["W", "4g", 0.1884, 0.552, 0], ["W", "4h", 0.0599, 0.8864, 0.5], ["B", "4h", 0.0745, 0.4153, 0.5], ["B", "4h", 0.1343, 0.6903, 0.5], ["C", "2a", 0, 0, 0]]}}, "notes_on_the_results": {"notes": ["No lower state came from starting with parallel spins."]}, "run_times": {"relaxation_and_ground_state": ["The learned potential PET-MAD, first guess at the structure, which DFT may not use (22 atoms): 12 s on 4 vCPUs (Intel Xeon).", "Our DFT code, r²SCAN single point, 2 runs (22 atoms): 15 s (128 k-points, light settings) and 16 s (36 k-points, spin-polarised) on 4 vCPUs (AMD EPYC).", "Our DFT code, r²SCAN single point, 3 runs (22 atoms): from 10 s (128 k-points, spin-polarised, light settings) to 14 s (360 k-points) on 16 vCPUs (AMD EPYC), summing to 36 s.", "Our DFT code, r²SCAN relaxation (22 atoms, 144 k-points, 6 steps): 18 s on 16 vCPUs (AMD EPYC).", "Our DFT code, r²SCAN single point with band energies (22 atoms, 198 k-points, bands at 187 k-points): 22 s on 16 vCPUs (AMD EPYC).", "Our DFT code, r²SCAN single point with density of states (22 atoms, 120 k-points, 960-point k-mesh for the density of states): 17 s on 16 vCPUs (AMD EPYC).", "Our DFT code, r²SCAN+SOC single point with density of states (22 atoms, 120 k-points, 960-point k-mesh for the density of states): 71 s on 16 vCPUs (AMD EPYC).", "Together these used 47 vCPU-minutes."]}}